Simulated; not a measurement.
{"formula": "Sr2V3O8(OH)", "space_group": "P2_1/m", "property": "magnetocrystalline anisotropy and orbital moments", "method": {"name": "r²SCAN with spin–orbit coupling, in the projected form, by second variation, without the spins' canting", "program": "dft", "known_error": "Our tests hardly cover such a crystal, and so don't give its error. r²SCAN has no unique form for spins that can tilt. On 60 random magnets with small cells, in the DFT code but with older PAW data and coarser k-meshes, the spin–orbit part in its multicollinear form, which we trust less, differed from the projected form's by a median of 21%, and had the other sign for 6."}, "notes": ["These values belong to the calculated collinear order, which may well not be the real one, and another order would have others.", "The anisotropy is for 0 K, and includes the dipolar energy. We haven't tested the orbital moments against measurements.", "The remaining notes are on the crystal's structure and ground state.", "In our tests on oxides, the gap in r²SCAN with a U missed measured ones by 0.5 eV on average, and was about as often too wide as too narrow.", "r²SCAN+U can choose the wrong magnetic order, or give one to a crystal that really has none."], "caution": "Some of these results are doubtful; see the notes after them.", "values": {"anisotropy_constant_MJ_per_m3": 0.041, "anisotropy_energy_meV_per_magnetic_atom": 0.048, "easy_axis": "[1 0 −3]", "hard_axis": "[1 0 0.52]", "direction_is_clear_of_the_known_error": false, "orbital_moments_μB": {"spins along [1 0 −3]": {"V1": -0.035}, "spins along b": {"V1": -0.027}}}, "structure": {"cell": {"a": 7.611, "b": 6.116, "c": 8.773, "beta": 111.88}, "sites": [["Sr", "2e", 0.2628, 0.25, 0.7514], ["Sr", "2e", 0.6712, 0.25, 0.5902], ["V", "2a", 0, 0, 0], ["V", "2e", 0.0393, 0.25, 0.3407], ["V", "2e", 0.4434, 0.25, 0.1761], ["O", "2e", 0.1953, 0.25, 0.0575], ["O", "2e", 0.2705, 0.25, 0.4553], ["O", "2e", 0.5471, 0.25, 0.0375], ["O", "2e", 0.8183, 0.25, 0.9205], ["O", "2e", 0.9247, 0.25, 0.4701], ["O", "4f", 0.0144, 0.5117, 0.7801], ["O", "4f", 0.4889, 0.527, 0.7003], ["H", "2e", 0.7135, 0.25, 0.9621]], "relaxed_in": "r²SCAN+U (U = 1 eV on V)", "starting_structure": "a measured one from the Crystallography Open Database"}, "ground_state": {"method": "r²SCAN+U", "program": "dft", "energy_above_hull_meV_per_atom": 0, "magnetic_order": "antiferromagnetic"}, "notes_on_the_results": {"notes": ["In the calculated order, spins are opposed in all of the V1–V1 pairs at 3.06 Å. An element's sites are numbered as they come in the structure. The real crystal's pattern can be another.", "These values may be far off, even in sign, since it is an insulator whose V has 2 of one spin's d orbitals, and none of the other's, over 80% full.", "Spin–orbit coupling is added to the collinear state by second variation. In r²SCAN the spin moments within atomic spheres are V1 ±1.47 μB. This calculation leaves out the U, so its moments and gap differ from the ground state's. Without spin–orbit coupling, and on a rough k-mesh, the gap is about 1.0 eV.", "The easiest direction comes out as [1 0 −3]. Spins along b cost 0.048 meV per magnetic atom more, and along [1 0 0.52], the hardest, 0.095. The barrier between the first two is K = 0.041 MJ/m³. K is less than semilocal functionals usually miss by in an insulator, so which direction is easier isn't settled.", "In meV per magnetic atom, the energy along b less that along [1 0 −3] is made of +0.0308 from spin–orbit coupling in second variation and +0.0174 from the dipolar fields between the atoms (without a sample's shape). Half the change in each element's spin–orbit energy is Sr −0.0006, V +0.0297, O +0.0017, H +0.0000. That splits what two elements cause together equally between them, and would add up to the first part if second order were exact.", "Orbital moments are means over a site's atoms, projected on orthogonalised (Löwdin) atomic orbitals, in second variation, and positive where parallel to the atom's spin.", "The dipolar part is summed over the spin density of the run without spin–orbit coupling. It leaves out each atom's field on itself, taking an atom to be all the points that lie nearest to it. With touching spheres as the atoms, it would be +0.0168 meV per magnetic atom, in place of +0.0174.", "In its projected form, r²SCAN sees the spin density only along the direction that is being tested, so a tilt of the spins away from that direction has no exchange field. Symmetry lets the spins cant when they lie along some of these directions. The projected form leaves out the energy of that canting, which can exceed the whole anisotropy, and reverse its sign. Second variation in the multicollinear form, which includes canting but can also give an ion a false anisotropy, above all one of spin ½, would make the whole energy along b less that along [1 0 −3] +0.013 meV per magnetic atom, in place of +0.048, and [0.32 0 1] the easiest direction.", "The finest k-mesh has 192 points, with a smearing of 0.05 eV. The directions are compared by their free energies at that smearing. The PAW data and the cutoff, of 594 eV, are the defaults of the DFT code."]}, "run_times": {"this_property": ["r²SCAN single point (30 atoms, 24 k-points, spin-polarised): 60 s on 8 vCPUs (Intel Xeon).", "NumPy and SciPy, dipolar sum over the spin density: 32 s on 8 vCPUs (Intel Xeon).", "r²SCAN single point with force-theorem magnetic anisotropy, continued from the converged state, 3 runs (30 atoms, 24 k-points, spin-polarised): from 1.9 min to 8.8 min (192-point k-mesh for the non-self-consistent bands) on 8 vCPUs (Intel Xeon), summing to 18 min.", "Together these used 2.5 vCPU-hours."]}}